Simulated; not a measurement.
{"formula": "Na2SrMg(PO4)2", "space_group": "C2/c", "property": "Seebeck coefficient against doping and temperature", "of": {"carriers": "holes"}, "method": {"name": "Boltzmann equation at a constant relaxation time, on HSE06's bands with spin–orbit coupling, as our own script fitted them to its levels and r²SCAN's", "program": "The DFT code and BoltzTraP2 26.3.1", "known_error": "In our only tests with gaps over 1 eV in r²SCAN, on three oxides and TiCoSb, whose gaps reach 2.2 eV, it fell short of all 14 measured coefficients, typically by a third. Our checks add no k-points between the lines that a note describes, so a value can occasionally be off by several times what they show, above all where many bands cross near an edge, as in a supercell."}, "notes": ["Each mass is that of one parabolic band with as many holes and the same conductivity or Seebeck coefficient.", "The values without an axis are for grains of all orientations side by side. In so low a symmetry the axes are the conductivity's principal ones, which are found anew at each doping and temperature.", "While one sign of carrier conducts, the coefficient depends on how the relaxation time changes with energy, and not on its length. The second set of values has scattering in proportion to the density of states, which in doped crystals missed measurements by more, nearly always falling short, and sometimes had the wrong sign.", "Doping only moves the Fermi level in the static crystal's bands, which is crude at 10²¹ per cm³. Phonon drag and polarons are left out, and whether the crystal can be so doped or so heated isn't calculated.", "The remaining notes are on the crystal's structure and ground state.", "The gap in r²SCAN is typically 20 to 30% too narrow, by our tests."], "caution": "Some of these results are doubtful; see the notes after them.", "values": {"net_doping_per_cm3": [1e+18, 1e+19, 1e+20, 1e+21], "seebeck_coefficient_microvolt_per_K": {"300 K": [763, 565, 367, 173], "600 K": [827, 629, 430, 233], "900 K": [864, 666, 467, 270]}, "seebeck_coefficient_with_scattering_by_density_of_states_microvolt_per_K": {"300 K": [735, 537, 338, 146], "600 K": [811, 612, 414, 219], "900 K": [851, 653, 455, 258]}, "seebeck_coefficient_by_axis_microvolt_per_K": {"best conducting": {"300 K": [748, 549, 351, 155], "600 K": [809, 611, 413, 216], "900 K": [847, 649, 450, 253]}, "second": {"300 K": [760, 561, 363, 169], "600 K": [826, 628, 430, 233], "900 K": [868, 669, 471, 274]}, "third": {"300 K": [null, null, null, null], "600 K": [880, 681, 482, 278], "900 K": [null, null, null, null]}}, "conductivity_over_relaxation_time_1e18_per_ohm_m_s": {"300 K": [0.0048, 0.048, 0.47, 4.3], "600 K": [0.0035, 0.035, 0.34, 3.3], "900 K": [0.0028, 0.028, 0.28, 2.7]}, "conductivity_over_relaxation_time_by_axis_1e18_per_ohm_m_s": {"best conducting": {"300 K": [0.0087, 0.087, 0.86, 7.5], "600 K": [0.0055, 0.055, 0.54, 5.0], "900 K": [0.0041, 0.041, 0.41, 3.8]}, "second": {"300 K": [0.0042, 0.042, 0.42, 3.8], "600 K": [0.003, 0.03, 0.3, 2.8], "900 K": [0.0024, 0.024, 0.24, 2.3]}, "third": {"300 K": [null, null, null, null], "600 K": [0.0019, 0.019, 0.19, 1.9], "900 K": [null, null, null, null]}}, "fermi_level_below_the_valence_band_top_eV": {"300 K": [-0.18, -0.12, -0.06, 0.01], "600 K": [-0.4, -0.29, -0.17, -0.04], "900 K": [-0.65, -0.47, -0.29, -0.1]}, "conductivity_mass_in_electron_masses": {"300 K": [5.9, 5.9, 6.0, 6.5], "600 K": [8.2, 8.2, 8.2, 8.7], "900 K": [10, 10, 10, 11]}, "seebeck_mass_in_electron_masses": {"300 K": [8.1, 8.1, 8.0, 7.6], "600 K": [6.6, 6.6, 6.6, 6.4], "900 K": [5.9, 5.9, 5.9, 5.7]}, "highest_power_factor_over_relaxation_time_1e10_W_per_m_K2_s": {"300 K": 13, "600 K": 18, "900 K": 19}, "doping_at_that_power_factor_per_cm3": {"300 K": 1e+21, "600 K": 1e+21, "900 K": 1e+21}, "seebeck_coefficient_at_that_power_factor_microvolt_per_K": {"300 K": 176, "600 K": 233, "900 K": 270}, "gap_of_these_bands_eV": 7.12}, "structure": {"cell": {"a": 9.068, "b": 5.297, "c": 13.475, "beta": 89.94}, "sites": [["Na", "8f", 0.1674, 0.4767, 0.4111], ["Sr", "4e", 0, 0.9408, 0.25], ["Mg", "4a", 0, 0, 0], ["P", "8f", 0.1672, 0.4798, 0.1328], ["O", "8f", 0.0711, 0.2464, 0.1093], ["O", "8f", 0.1012, 0.2878, 0.5788], ["O", "8f", 0.1726, 0.4674, 0.7437], ["O", "8f", 0.1764, 0.065, 0.909]], "relaxed_in": "r²SCAN", "starting_structure": "a calculated one from the Open Quantum Materials Database"}, "ground_state": {"method": "r²SCAN", "program": "dft", "energy_above_hull_meV_per_atom": 0, "magnetic_order": "none"}, "notes_on_the_results": {"notes": ["The holes are so heavy that they may hop rather than move in bands, which the calculation assumes.", "The bands are r²SCAN's, corrected by a fit to HSE06's own levels at 36 k-points. Near the edges the fit misses a point that is left out of it by about 2 meV, on average.", "The bands have a gap of 7.12 eV, against a gap of 6.07 eV in r²SCAN with spin–orbit coupling.", "The sums count the calculated bands' states within 1.2 eV of the band edges, with BoltzTraP2's limit on the Fermi function's argument (fd._FD_XMAX) set to 60. For the second set, our script finds the mean squared velocity at each energy in bins of 0.005 meV, on up to eight randomly shifted k-meshes.", "BoltzTraP2 interpolated the bands from 871 k-points that symmetry leaves distinct, and misses further points near the edges by about 1 meV. The crystal's lattice planes lie up to 13.5 Å apart, so each k-point near a band edge was put on a line of 16 across the zone, at right angles to those planes. As a check, the sums were repeated with lines of half as many, and with a Fourier series that is smoother from one line to the next, each time with other random shifts. That changes the given tables of Seebeck coefficients and conductivities by 5% or less, with a coefficient's size taken as at least 86 μV/K and at most 500. Any that it changes by over 5%, or doesn't give, is null, as is an axis's coefficient wherever its conductivity is. So is any mass or power factor that rests on one, or itself changes by over 10%, or whose best doping isn't settled.", "The highest power factor is sought among the dopings of 10¹⁷ to 10²¹ per cm³ that give the coefficient the carriers' own sign, and leave the Fermi level within 0.5 eV of the gap. At 600 and 900 K it is still rising at one of those limits."]}, "run_times": {"this_property": ["r²SCAN+SOC single point with band energies, 6 runs (28 atoms, 32 k-points): from 13 s (bands at 7 k-points) to 79 s (bands at 58 k-points) on 16 vCPUs, summing to 4.5 min.", "Gaussian-process model of a hybrid's correction to the bands, 3 runs: 2 s each on 4 vCPUs (AMD EPYC), summing to 6 s.", "HSE06+SOC single point with band energies, 3 runs (28 atoms, 12 k-points, light settings): from 2.0 min (bands at 9 k-points) to 3.1 min (bands at 12 k-points) on 32 vCPUs (Intel Xeon), summing to 7.6 min.", "r²SCAN+SOC single point with band energies, 9 runs (28 atoms, 32 k-points): from 58 s to 4.7 min (both of those: bands at 75 k-points) on 16 vCPUs (Intel Xeon), summing to 19 min.", "BoltzTraP2, band interpolation and Boltzmann transport, 3 runs (28 atoms, 14 bands): from 26 s (443 irreducible k-points) to 40 s (871 irreducible k-points) on 4 vCPUs (AMD EPYC), summing to 1.7 min.", "Together these used 11 vCPU-hours."]}}